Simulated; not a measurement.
{"formula": "MgSe2O5", "space_group": "Pbcn", "property": "band gap", "method": {"name": "HSE06, without phonons or spin–orbit coupling, but for the values that name the coupling", "program": "dft"}, "structure": {"cell": {"a": 6.824, "b": 10.391, "c": 6.044}, "sites": [["Mg", "4c", 0, 0.0601, 0.25], ["Se", "8d", 0.1329, 0.3455, 0.0303], ["O", "4c", 0, 0.4314, 0.25], ["O", "8d", 0.1576, 0.0679, 0.5478], ["O", "8d", 0.1912, 0.2085, 0.157]], "relaxed_in": "r²SCAN", "starting_structure": "a calculated one from the Materials Project"}, "values": {"band_gap_eV": 4.4, "gap_type": "direct", "valence_top_at": "Γ", "conduction_bottom_at": "Γ", "least_direct_gap_eV": 4.4, "band_gap_with_spin_orbit_eV": 4.39}, "ground_state": {"method": "r²SCAN", "program": "dft", "energy_above_hull_meV_per_atom": 0, "band_gap_eV": 3.51, "magnetic_order": "none"}, "notes_on_the_results": {"notes": ["The gap with spin–orbit coupling is HSE06's, less the 0.01 eV that the coupling takes from the gap in r²SCAN on this structure."], "on_the_method": {"known_error": "In our tests on crystals other than halides to which it gave 4 to 6 eV, HSE06 missed 14 measured band gaps by 0.4 eV on average, nearly always too narrow, and 28 edges of absorption by as much, either way."}}, "run_times": {"this_property": ["HSE06 single point with band energies (32 atoms, 18 k-points, bands at 1 k-point): 78 s on 16 vCPUs (AMD EPYC).", "r²SCAN+SOC single point with band energies (32 atoms, 24 k-points, with a search for the band edges over many further k-points): 14 min on 16 vCPUs (AMD EPYC).", "Together these used 4.2 vCPU-hours.", "Of these, the runs added for a study of the band edges with spin–orbit coupling (methods run: r²SCAN+SOC) used 3.8 vCPU-hours.", "A calculation may also rest on runs that weren't added for it."]}}